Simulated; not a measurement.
{"formula": "Au2InTe3", "space_group": "Cc", "property": "lattice thermal conductivity", "of": {"temperature_K": 600}, "method": {"name": "the phonons' Boltzmann equation with three-phonon, four-phonon and isotope scattering but none by electrons, and wave-like tunnelling between branches, on forces from r²SCAN+rVV10", "program": "The DFT code, phono3py 4.13 and FourPhonon 1.3, with our own scripts for the force constants", "known_error": "In our tests near 300 K, some in PBEsol, crystals that were too anharmonic for this method or had imaginary modes came out at 0.3 to 4 times the measured value."}, "notes": ["The crystal is taken as perfectly ordered, and any mixing of its elements on one kind of site, as in a solid solution, would usually lower the conductivity, and greatly if their masses differ widely.", "An element's sites are numbered in the order in which the structure lists them.", "The supercells' electrons are smeared by 0.2 eV, which weakens any anomaly that comes from the Fermi surface.", "Wavevectors q are in the reciprocal axes of the conventional cell.", "The values leave out spin–orbit coupling."], "caution": "Some of these results are doubtful; see the notes after them.", "structure": {"cell": {"a": 7.762, "b": 13.403, "c": 7.712, "beta": 109.47}, "sites": [["Au", "4a", 0, 0.0811, 0], ["Au", "4a", 0.0179, 0.2536, 0.5054], ["In", "4a", 0.0226, 0.4125, 0.0177], ["Te", "4a", 0.3776, 0.0865, 0.1275], ["Te", "4a", 0.3848, 0.2586, 0.6372], ["Te", "4a", 0.4053, 0.4134, 0.1338]], "relaxed_in": "r²SCAN+rVV10", "starting_structure": "a calculated one from the Alexandria database"}, "values": {"conductivity_W_per_m_K": null}, "ground_state": {"method": "r²SCAN+rVV10", "program": "dft", "energy_above_hull_meV_per_atom": 71, "magnetic_order": "none"}, "notes_on_the_results": {"notes": ["The conductivity isn't settled, since in displacements as large as thermal motion's at 600 K the cubic forces are 37.5% of the harmonic ones, and we trust force constants of the lattice at rest only up to 30%. The fitted force constants give no imaginary phonon.", "Its phonons' widths are on average 11.0% of their frequencies, where we trust this perturbation theory only up to 8%. Without four-phonon scattering, whose calculated rates are unsure once they are so high, the mean width would be 4.1%. The solution itself came to 0.43 W/(m K), as a mean over directions. That and the figures below may be far off, and count as no values. In our tests, crystals that were too anharmonic mostly came out at 0.4 to 0.9 times their measured conductivities, but CuI at 4 times. The force constants were fitted to the forces in 142 randomly displaced supercells, without the long-range forces of Born charges, which need a gap.", "By direction, the solution came to 0.44 W/(m K) along a, 0.40 along b and 0.44 along c, and its principal values are 0.40, 0.42 and 0.45. The lowest lies along b.", "In r²SCAN+rVV10 the crystal has no gap, or one of under 0.1 eV. Heat that electrons carry, which is most of a good metal's, is left out, and so is their scattering of phonons. In our test, InAs, InSb and black phosphorus, whose calculated gaps are under 0.1 eV, came within 13% of their measured conductivities. Cu, TiC and θ-TaN came within 15% of the lattice's part in published calculations that have that scattering, but W was 4 times as high. Al was about 2 to 3.5 times as high as published even without it. TiN, HfN, TaC and NbC, which were checked for their high values, were 4 to 9 times as high as published lattice parts.", "The heat capacity is 1.31 MJ/(m³ K). In displacements as large as classical thermal motion's, the cubic forces are 37% of the harmonic ones. The strongest bonds set that figure, which says little of a loosely held atom. Over all the modes, most of which carry little heat, the phonons' widths are on average 11.0% of their frequencies, and would be 4.1% without four-phonon scattering. Four-phonon collisions make 43% of the scattering of those that carry the heat.", "Half of the heat is carried by phonons below 14 cm⁻¹, and nine tenths below 53, in a spectrum that reaches 172 and whose widest gap runs from 96 to 118. Half is carried by free paths of over 25 nm, in modes that hold 0.33% of the heat capacity. Half is carried by phonons that are faster than 1.3 km/s, and half by those that live longer than 19 ps. These medians follow whichever modes still carry the heat, so more scattering can raise them.", "By frequency, in steps of 10 cm⁻¹ from zero, the shares of the heat are 30, 43, 9, 4, 3, 4 and 3%, with 3% above 70. By branch, counted from the lowest at each wavevector, the first 6 carry 42, 30, 5, 2, 1 and 1%, and the other 30 together 18%.", "These are the 8 modes with the largest shares of the heat on this mesh of 810 wavevectors, each with its number of equivalent wavevectors, its frequency, speed and lifetime, and their joint share: branch 1 at q = (0, 1/5, 1/9), ×4, 8 cm⁻¹, 1.6 km/s, 61 ps, 4.5%; branch 1 at q = (1/9, 1/5, 0), ×4, 8 cm⁻¹, 1.5 km/s, 56 ps, 3.6%; branch 2 at q = (0, 0, 1/9), ×2, 6 cm⁻¹, 1.4 km/s, 100 ps, 3.1%; branch 2 at q = (0, 1/5, 0), ×2, 7 cm⁻¹, 1.4 km/s, 73 ps, 2.5%; branch 1 at q = (1/9, 0, 0), ×2, 6 cm⁻¹, 1.2 km/s, 110 ps, 2.4%; branch 2 at q = (0, 1/5, 1/9), ×4, 10 cm⁻¹, 1.4 km/s, 44 ps, 2.4%; branch 2 at q = (1/9, 0, 0), ×2, 6 cm⁻¹, 1.3 km/s, 85 ps, 2.3%; branch 2 at q = (1/9, 1/5, −1/9), ×4, 10 cm⁻¹, 1.3 km/s, 46 ps, 2.2%. The modes nearest Γ also stand for the longer waves that the mesh misses, so their shares, and those of the lowest frequencies, depend on the mesh. The four-phonon rates are sampled at random, so the lifetime and share of a mode that is scattered mostly that way can be far off.", "It would be 117% higher without four-phonon scattering, the same with one isotope of each element, and the same by relaxation times, which treat every collision as resisting the flow. The rise without four-phonon scattering is more than those collisions' share suggests, partly since it rests on modes with little other scattering, which are sampled coarsely. Tunnelling between modes gives 28% of it, or 0.12 W/(m K), which is left out of the shares of the heat above. Our own correction for the longest sound waves, which phono3py's mesh samples poorly, gives 12% of the conductivity. In grains of 100 nm, whose walls scatter every phonon, it is 0.34 W/(m K), or 79% as much. That includes 0.12 W/(m K) of tunnelling, which was calculated again with the walls' scattering added to the modes' widths. Of the heat in those grains, tunnelling aside, half is carried below 16 cm⁻¹ and nine tenths below 59, and the lowest three branches carry 70%. With tunnelling, the conductivity within such a grain is 0.34 W/(m K) along a, 0.33 along b and 0.36 along c. Tunnelling isn't calculated again for the mean values without four-phonon scattering and with one isotope of each element, but is held at 0.12 W/(m K).", "By the fitted force constants, the lowest optical mode at Γ is 19 cm⁻¹, moving the atoms mostly along a, with 73% of its kinetic energy on Au (48% on Au1 and 25% on Au2) and 25% on Te (14% on Te1); and the lowest mode of the waves that double the cell, at q = (0, 0, 1/2), is 18 cm⁻¹, with 61% of its kinetic energy on Au (32% on Au1 and 29% on Au2) and 33% on Te (13% on Te1 and 11% on Te3). Under 40 cm⁻¹ the fit can be off by tens of cm⁻¹, and can hide a weak instability. A mode can be low because its atoms are heavy, so these shares needn't show which atom is held most loosely.", "At 600 K its phonons are strongly damped. Heat then also shifts their frequencies, which is left out, and can change the value by a third or more.", "A separate calculation of its harmonic spectrum, by frozen waves, found no imaginary mode at its own wavevectors."]}, "run_times": {"this_property": ["Drawing of randomly displaced supercells: 1 s on 4 vCPUs (AMD EPYC).", "r²SCAN+rVV10 single point, 146 runs: from 29 s (36 atoms, 18 k-points) to 3.8 min (48 atoms, 24 k-points) on 16 vCPUs (Intel Xeon), summing to 3.6 h.", "phono3py and FourPhonon, phonon Boltzmann transport with three-phonon scattering and randomly sampled four-phonon processes, after a fit of force constants to given forces (12 atoms, 810 three-phonon q-points): 10 min on 16 vCPUs (AMD EPYC).", "Together these used 60 vCPU-hours."]}}